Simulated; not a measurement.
{"formula": "MgIr4Ga3", "space_group": "P4/mmm", "property": "Bader charges", "method": {"name": "r²SCAN, with Bader's analysis of the density", "program": "our DFT code", "known_error": "In our tests on over 100 crystals, our DFT code's and VASP's mean charges of an element differed by 0.01 e in the median, and by about 0.3 e at most, in perchlorates, where our DFT code's match a calculation with all the electrons."}, "notes": ["Sites are numbered by element in the order of the structure's list, and are given only where an element's atoms differ by 0.05 e or more.", "A Bader charge is not an oxidation state: in a salt it's usually smaller, and in an alloy it also counts how the atoms share the space.", "Our own script averages the atoms' charges, and gives any maximum of the density on a bond between two like atoms of a non-metal or metalloid to those atoms.", "Electrons between the atoms, as in an electride, count as an atom's unless the density has a maximum there.", "The values leave out spin–orbit coupling."], "values": {"mean_charges_e": {"Mg": 1.64, "Ir": -1.05, "Ga": 0.86}, "charges_of_unlike_sites_e": {"Ga1": 0.9, "Ga2": 0.78, "Ga3": 0.89}, "mean_basin_volumes_Å3": {"Mg": 4.6, "Ir": 19.2, "Ga": 9.9}}, "structure": {"cell": {"a": 4.279, "c": 6.074}, "sites": [["Mg", "1a", 0, 0, 0], ["Ir", "4i", 0, 0.5, 0.2571], ["Ga", "1b", 0, 0, 0.5], ["Ga", "1c", 0.5, 0.5, 0], ["Ga", "1d", 0.5, 0.5, 0.5]], "relaxed_in": "r²SCAN", "starting_structure": "a calculated one from the Alexandria database"}, "ground_state": {"method": "r²SCAN", "program": "our DFT code", "energy_above_hull_meV_per_atom": 0, "magnetic_order": "none"}, "run_times": {"this_property": ["Our DFT code, r²SCAN single point with Bader charges (8 atoms, 768 k-points): 25 s on 4 vCPUs (AMD EPYC)."]}}